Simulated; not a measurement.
{"formula": "Y2Ta2C3", "space_group": "C2/m", "property": "Bader charges", "method": {"name": "r²SCAN, with Bader's analysis of the density", "program": "our DFT code", "known_error": "In our tests on over 100 crystals, our DFT code's and VASP's mean charges of an element differed by 0.01 e in the median, and by about 0.3 e at most, in perchlorates, where our DFT code's match a calculation with all the electrons."}, "notes": ["Sites are numbered by element in the order of the structure's list, and are given only where an element's atoms differ by 0.05 e or more.", "A Bader charge is not an oxidation state: in a salt it's usually smaller, and in an alloy it also counts how the atoms share the space.", "Our own script averages the atoms' charges, and gives any maximum of the density on a bond between two like atoms of a non-metal or metalloid to those atoms.", "Electrons between the atoms, as in an electride, count as an atom's unless the density has a maximum there.", "The values leave out spin–orbit coupling."], "structure": {"cell": {"a": 11.727, "b": 3.388, "c": 5.784, "beta": 108.68}, "sites": [["Y", "4i", 0.3892, 0, 0.1662], ["Ta", "4i", 0.1482, 0, 0.334], ["C", "2a", 0, 0, 0], ["C", "4i", 0.2546, 0, 0.7291]], "relaxed_in": "r²SCAN", "starting_structure": "a calculated one from the Alexandria database"}, "values": {"mean_charges_e": {"Y": 1.73, "Ta": 1.31, "C": -2.03}, "charges_of_unlike_sites_e": {"C1": -2.07, "C2": -2.01}, "mean_basin_volumes_Å3": {"Y": 14.3, "Ta": 17.4, "C": 15.1}}, "ground_state": {"method": "r²SCAN", "program": "our DFT code", "energy_above_hull_meV_per_atom": 1, "magnetic_order": "none"}, "run_times": {"this_property": ["Our DFT code, r²SCAN single point with Bader charges (7 atoms, 972 k-points): 10 s on 16 vCPUs (Intel Xeon)."]}}